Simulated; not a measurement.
{"formula": "TlAc(BO3)2", "space_group": "C2/c", "property": "effective masses", "method": {"name": "r²SCAN without spin–orbit coupling or phonons, as the bare bands' conductivity masses, averaged over each edge's carriers at 300 K", "program": "The DFT code and BoltzTraP2 26.3.1"}, "notes": ["A carrier's mass is the harmonic mean over directions.", "The distance to the next band is the least at one k-point, among the states within 0.1 eV of the edge.", "Coordinates of k are in the reciprocal axes of the conventional cell.", "The remaining notes are on the crystal's structure and ground state.", "The gap in r²SCAN is typically 20 to 30% too narrow, by our tests."], "caution": "Some of these results are doubtful; see the notes after them.", "structure": {"cell": {"a": 8.795, "b": 9.759, "c": 6.385, "beta": 107.36}, "sites": [["Tl", "4e", 0, 0.0858, 0.25], ["Ac", "4e", 0, 0.6406, 0.25], ["B", "8f", 0.2377, 0.3521, 0.2555], ["O", "8f", 0.1065, 0.1056, 0.627], ["O", "8f", 0.1311, 0.441, 0.1354], ["O", "8f", 0.2121, 0.2121, 0.244]], "relaxed_in": "r²SCAN", "starting_structure": "a calculated one from the Alexandria database"}, "values": {"electron_mass_mₑ": 0.47, "electron_masses_by_direction_mₑ": {"along b": 0.36, "at 5° from the normal to the bc plane": 0.4, "at 5° from c": 0.88}, "electron_density_of_states_mass_mₑ": 0.49, "effective_density_of_conduction_states_at_300_K_per_cm3": 8.7e+18, "conduction_bottom_at": "Γ", "distance_to_the_next_conduction_band_eV": 1.59, "hole_mass_mₑ": 2.9, "hole_masses_by_direction_mₑ": {"along b": 1.9, "at 3° from the normal to the bc plane": 2.3, "at 3° from c": 18}, "hole_density_of_states_mass_mₑ": 4.9, "effective_density_of_valence_states_at_300_K_per_cm3": 2.7e+20, "valence_top_at": "zone-boundary point k = (0, 1, 0)", "distance_to_the_next_valence_band_eV": 0.0}, "ground_state": {"method": "r²SCAN", "program": "dft", "energy_above_hull_meV_per_atom": 58, "magnetic_order": "none"}, "notes_on_the_results": {"notes": ["The gap of these bands, 1.58 eV, is well under HSE06's with spin–orbit coupling, 2.65, so their edges may be other states than the real ones, or have other shapes."], "on_the_method": {"known_error": "These bands' gap is far from HSE06's, which our tests don't cover, and a light band's mass can then be off by a factor of two or more."}}, "run_times": {"this_property": ["r²SCAN single point with band energies, 6 runs (20 atoms, 40 k-points): from 14 s (bands at 63 k-points) to 39 s (bands at 288 k-points) on 16 vCPUs, summing to 2.4 min.", "BoltzTraP2, band interpolation and Boltzmann transport (20 atoms, 5 bands, 676 irreducible k-points): 22 s on 4 vCPUs (Intel Xeon).", "Together these used 40 vCPU-minutes."]}}